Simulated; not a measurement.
{"formula": "Ag3AuF8", "space_group": "C222", "property": "Mössbauer parameters", "of": {"nucleus": "197Au"}, "method": {"name": "r²SCAN", "program": "dft", "known_error": "Those of linear gold(I) were 11 to 38% too small, and those of square-planar gold(III) up to 1.9 mm/s off, most of all where the measured one is near zero. These runs use the DFT code's usual PAW data, as the ground state did."}, "notes": ["The hyperfine field rests on the calculated magnetic order, leaves out its orbital and dipolar parts, which can be as large, and isn't given as a value. It has hardly been tested at this nucleus, and may be several times off.", "Spin–orbit coupling is left out, which can move the gradients at and beside Au. In our tests it moved some heavy elements' by next to nothing, and Bi's in Bi₂Se₃ by over half.", "The gradients are those of the magnetic state, whose order, uneven filling of the orbitals or slight distortion can give a site a gradient or an asymmetry that the structure's symmetry forbids.", "The remaining notes are on the crystal's structure and ground state.", "Without a U, r²SCAN can turn an insulating oxide or halide with moments into a metal.", "r²SCAN can give a metal moments that are too large, or that the real one lacks, and can choose the wrong order."], "structure": {"cell": {"a": 5.413, "b": 11.318, "c": 6.567}, "sites": [["Ag", "2a", 0, 0, 0], ["Ag", "4k", 0.25, 0.25, 0.7465], ["Au", "2d", 0, 0, 0.5], ["F", "4g", 0, 0.195, 0], ["F", "4h", 0, 0.2399, 0.5], ["F", "8l", 0.2511, 0.4958, 0.7112]], "relaxed_in": "r²SCAN", "starting_structure": "a calculated one from the Alexandria database"}, "values": {"sites": {"Au": {"isomer_shift_mm_per_s": null, "quadrupole_splitting_mm_per_s": -3.17, "Vzz_1e21_V_per_m2": -29.8, "asymmetry": 0.08, "Vzz_axis": "along b", "contact_hyperfine_field_T": null}}}, "ground_state": {"method": "r²SCAN", "program": "dft", "energy_above_hull_meV_per_atom": 116, "magnetic_order": "antiferromagnetic"}, "notes_on_the_results": {"notes": ["The parameters are for atoms at rest. Velocities are for the γ ray of 77.3 keV. The splitting has the sign of eQVzz, for the ground level's tabulated quadrupole moment Q of +547 mb (Stone, IAEA, INDC(NDS)-0833, 2021).", "At Au the isomer shift comes out as −0.84 mm/s.", "At Au the calculation gives a contact hyperfine field of zero.", "By Löwdin's projections in the DFT code, Au's d orbitals hold 8.83 electrons, and dxy + dx²−y² − (dxz + dyz)/2 − dz² is −0.92, with z along the axis of Vzz. These counts move charge from anions to cations, so they compare only between sites with like neighbours, and to about 0.03 electron. A positive imbalance makes Vzz more positive, but uneven p orbitals, which aren't counted, often outweigh it.", "The isomer shift is against a source in Pt, from the density at the nucleus by a straight line that is fitted to the measured shifts of 12 sites. It misses those by nearly a fifth of their range, so the shift isn't given as a value."]}, "run_times": {"this_property": ["r²SCAN single point with electric field gradients (24 atoms, 576 k-points, spin-polarised): 3.4 min on 16 vCPUs (Intel Xeon).", "r²SCAN single point with electric field gradients on a coarser k-mesh as a check (24 atoms, 240 k-points, spin-polarised): 3.1 min on 16 vCPUs (Intel Xeon).", "r²SCAN single point (24 atoms, 240 k-points, spin-polarised): 2.0 min on 16 vCPUs (AMD EPYC).", "Together these used 2.3 vCPU-hours."]}}